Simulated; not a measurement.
{"formula": "SrMgV(PO4)2", "space_group": "P-1", "property": "orbital make-up of the electronic states", "method": {"name": "r²SCAN+U (U = 1 eV on V), with Löwdin's projections of the states", "program": "our DFT code", "known_error": "In our tests on eleven compounds of Cr to Ni, VASP's U, which acts on other orbitals than our DFT code's, gave the d states 1 to 9 points more of the valence edge, in one made the lowest empty state another band's, and moved the d states' centre up by up to 0.4 eV and the anion's p down by up to 0.6 in the five where those were compared, while another choice of orbitals often changes a share by 10 to 60% of itself."}, "notes": ["Our DFT code projects the states on free atoms' orbitals, made orthogonal by Löwdin's method, and our own script averages over energy, so counts and shares are approximate.", "A shell's centre is the mean energy of the middle 80% of its filled states, over all its element's atoms, and its marks are the means around their 10% and 90% points. Its count includes its share of the bonds, so a formally empty shell has one too.", "What a shell has below the lowest energy that is counted, as in the 2s bands of N, O and F, is left out, so its count can be short.", "Energies are from the valence-band top, and states are counted down to −12 eV. A shell may have gaps between its marks, so its centre is a mean and needn't be a level. Weight in a distant band can pull a mark far out, and the centre too.", "The U lowers the filled states of the shell that it acts on and raises the empty ones, so these figures depend on its size.", "The shares of the highest filled and the lowest empty state are means over any states that are degenerate with them. Those within 0.3 eV can differ, since a flatter band nearby can outweigh that state.", "The empty d shell of Sr is projected on for the shares, and not for the counts.", "The d shell of Sr is wide enough to take in part of the neighbours' states, so its weight in the filled states can be too high.", "The remaining notes are on the crystal's structure and ground state.", "In our tests on oxides, the gap in r²SCAN with a U missed measured ones by 0.5 eV on average, and was about as often too wide as too narrow.", "r²SCAN+U can choose the wrong magnetic order, or give one to a crystal that really has none."], "caution": "Some of these results are doubtful; see the notes after them.", "values": {"filled_shells": {"V 3d": {"electrons_per_atom": 3.5, "centre_eV": -0.88, "lower_mark_eV": -6.2, "upper_mark_eV": 0.0}, "P 3p": {"electrons_per_atom": 1.0, "centre_eV": -7.87, "lower_mark_eV": -8.6, "upper_mark_eV": -5.9}, "O 2p": {"electrons_per_atom": 5.1, "centre_eV": -5.6, "lower_mark_eV": -8.7, "upper_mark_eV": -3.4}}, "shares_within_0.3_eV_of_the_valence_band_top_percent": {"V 3d": 90, "O 2p": 8, "the rest": 1}, "shares_within_0.3_eV_of_the_conduction_band_bottom_percent": {"Sr 4d": 6, "V 3d": 4, "O 2p": 3, "P 3p": 1, "the rest": 86}, "shares_of_the_highest_filled_state_percent": {"V 3d": 88, "O 2p": 10, "the rest": 1}, "shares_of_the_lowest_empty_state_percent": {"Sr 4d": 5, "V 3d": 3, "O 2p": 1, "P 3p": 1, "the rest": 90}}, "structure": {"cell": {"a": 5.507, "b": 6.86, "c": 9.312, "alpha": 111.23, "beta": 101.26, "gamma": 97.72}, "sites": [["Sr", "2i", 0.2585, 0.2999, 0.053], ["Mg", "2i", 0.0037, 0.1062, 0.3403], ["V", "2i", 0.3591, 0.6426, 0.4393], ["P", "2i", 0.1556, 0.4753, 0.6992], ["P", "2i", 0.385, 0.9236, 0.237], ["O", "2i", 0.0023, 0.2491, 0.5732], ["O", "2i", 0.0395, 0.3778, 0.3007], ["O", "2i", 0.1644, 0.9527, 0.1205], ["O", "2i", 0.2532, 0.4892, 0.8664], ["O", "2i", 0.3326, 0.6955, 0.2299], ["O", "2i", 0.3547, 0.0237, 0.7946], ["O", "2i", 0.3691, 0.0845, 0.4011], ["O", "2i", 0.3791, 0.5518, 0.6394]], "relaxed_in": "r²SCAN+U (U = 1 eV on V)", "starting_structure": "a calculated one from the Materials Project"}, "ground_state": {"method": "r²SCAN+U", "program": "our DFT code", "energy_above_hull_meV_per_atom": 18, "magnetic_order": "antiferromagnetic"}, "notes_on_the_results": {"notes": ["The rest of the states lies in shells that aren't named, such as most elements' outer s, or in no orbital, as between the atoms. At the conduction-band bottom it is so large that the named shells are a poor description. Most metals' empty p shells aren't projected on, so their neighbours' counts and shares take in part of that weight."]}, "run_times": {"this_property": ["Our DFT code, r²SCAN+U single point with density of states, 2 runs (52 atoms, 36 k-points, 378-point k-mesh for the density of states, spin-polarised): 8.3 to 10 min each on 16 vCPUs (AMD EPYC).", "Of these, the runs added for the analysis of the shells (methods run: r²SCAN+U) used 2.2 vCPU-hours.", "Of these, the runs added for the analysis of the band edges (methods run: r²SCAN+U) used 2.8 vCPU-hours.", "A calculation may also rest on runs that weren't added for it."]}}